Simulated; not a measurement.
{"defect": "interstitial O", "place": "1.4 Å into the Si from interface 1, Si(001) under Si₄O₅N₂", "stack": "Si₄O₅N₂ on Si(001)", "series": ["interstitial O in a stack of Si₄O₅N₂ on Si(001), by its depth at interface 1, Si(001) under Si₄O₅N₂"], "model": "The clean cell has 236 atoms and is 11.5 × 11.5 Å in the plane. It repeats 18 Å of Si and 11 Å of amorphous Si₄O₅N₂, with no vacuum. In the plane the Si has r²SCAN's lattice constant (a = 5.444 Å). The film is one small, fully bonded network of about 2.4 g/cm³, which stands in for the glass. The channel's atoms with one, two and three bonds to O or N number 4, 4 and 1 at interface 1, and 4, 5 and 3 at interface 2. The cell is one of 48 networks that were annealed by switching bonds under a model of springs, with six H atoms on chosen sorts of site. The learned potential PET-MAD relaxed the lowest, and r²SCAN chose among eight for a low energy, a clean gap, a small field in the channel and a usual density. The cell was aged until 47 anneals and pushes with PET-MAD proposed nothing that r²SCAN put 0.01 eV lower. r²SCAN then relaxed its atoms and its period. A real interface has many local structures, and this is only one.", "method": "Plane-wave PAW DFT in our DFT code, with waves that fade out about a cutoff of 510 eV and end at 561, the one k-point (¼, ¼, ¼) and 0.01 eV of Gaussian smearing. The meta-GGA r²SCAN and the screened hybrid HSE06 each relaxed all the atoms, at a fixed lattice. The learned potential PET-MAD, which knows no charge, relaxed 78 starts near this site and proposed 22 forms. Rough neutral single points, and then the relaxed states' orbitals, suggested which charges could be stable with the Fermi level between about -1.6 and 2.7 eV on HSE06's scale below. No charge past ±4 was tried, nor past ±2 in a cell that differs from the clean one only by an O atom or an added H. r²SCAN relaxed the likeliest forms, and some that were built by rule, with the charge +1 or 0. In each charge that it held, it also relaxed any new form among the lowest two that another learned potential found from those forms and 32 or more distortions. That search had two rounds, whose starts and forms are counted together, repeats included. The second had more and other distortions, and handed up to twice as many forms to r²SCAN. HSE06 relaxed the lowest of them and further starts, with the charge +1 or 0. Each charge's lowest state was then solved again, in every functional, with a free spin and a search for lower electronic states. A charge counts only if it stays at the defect. Its periodic images are removed by this study's own solution of Komsa and Pasquarello's model, with a Gaussian charge and a fitted dipole between layers of calculated permittivity, lined up at the far atoms. As a check, HSE06 relaxed each state again in a cell of twice the area, without that search. A layer's band edges are calculated apart, in the same functional on a k-mesh, and lined up by the potential at its inner atoms. They are the bulk material's, and lack a thin layer's confinement, though a monolayer's are those of the lone sheet. A crystal's have r²SCAN's shift from spin–orbit coupling, which nothing else has, and a glass's lie in the tails of its bands. No energy has vibrations or temperature.", "known_errors": "Against 10 measured levels of dangling bonds at Si and SiC under SiO₂, HSE06 was 0.58 eV off on average (28% of the gap). That failed our check, as it did no better between like cases than predicting no change. On Si its +1/0 levels were on average 0.31 eV too low (28%), and its 0/−1 levels 0.13 eV too high (12%). On SiC those of a C adatom over a second-layer C, which may not be the measured centre, were 2.01 eV too high (62%). Against 46 measured levels of main-group defects in bulk crystals, placed in the middle of such stacks' channels, HSE06 gave a value for 43, and was 0.13 eV off on average (7% of the gap). That missed our marks, but beat predicting no change between like cases. Against 24 measured levels of transition metals placed likewise, HSE06 was 0.18 eV off on average (13% of the gap). That passed our check. Against 9 measured levels in insulators, which are less surely assigned, HSE06 gave a value for 7, and was 0.54 eV off on average (8% of the insulator's calculated gap), mostly too low. That missed our marks, but beat predicting no change between like cases. Against 36 measured valence offsets at insulators, HSE06 was 0.73 eV off on average (36% of their size), mostly too low. That missed our marks, but beat predicting no change between like cases. HSE06's isotropic hyperfine couplings were a median of 22% from 9 measured ones. That missed our marks, but beat predicting no change between like cases. A 4×4 k-mesh moved r²SCAN's formation energies of seven defects by up to 0.03 eV (about 1%) in a stack on Si that is 12 Å wide, and a Si vacancy's by 0.18 eV (about 5%) in one of 11 Å. The search for forms had one round unless the method says two, and it can miss a lower one, above all in a glass. After one round, a harder search put some charge over 0.1 eV lower in r²SCAN in 18 of 70 random defects, by 0.55 eV on average (19% of those formation energies) and up to 1.3. After two, a third round did so in 8 of 50 others, by 0.47 eV on average (23% of those formation energies) and up to 1.0. A state with fewer than two unpaired electrons had our DFT code's light search for lower electronic states, and its standard one lowered none of 180 such states. In 139 defects, VASP's r²SCAN levels on the same structures differed by 0.02 eV on average (0.8% of the first layer's HSE06 gap).", "notes": ["In HSE06's charge 0 the added atom has displaced one of the stack's own, which leaves O213 as the interstitial. ", "None of the other charges that were tried gave HSE06 a deep level in that range. This cell can't show a shallow level.", "The defect may have further levels in its own layer's wider gap, since a charge whose orbital lies in the bands of Si can't be kept on it here."], "conventions": "Edges, levels and orbitals count from each functional's own valence edge of Si, where that layer comes nearest to the defect. A formation energy has the Fermi level there, and exchanges atoms with O₂ molecules. Atoms keep their numbers in the clean stack. The near atoms' places count from the defect's centre, with z across the layers. Each is at its periodic image nearest that, so a bond may cross the cell's edge. An IAO charge is an atom's charge in our DFT code's intrinsic atomic orbitals.", "band_edges_eV": {"HSE06": {"Si": {"valence": 0.0, "conduction": 1.13}, "amorphous Si₄O₅N₂": {"valence": -2.47, "conduction": 3.53}}, "HISS": {"Si": {"valence": 0.0, "conduction": 1.41}, "amorphous Si₄O₅N₂": {"valence": -2.8, "conduction": 4.06}}, "TASK": {"Si": {"valence": 0.0, "conduction": 1.0}, "amorphous Si₄O₅N₂": {"valence": -2.35, "conduction": 4.27}}, "r²SCAN": {"Si": {"valence": 0.0, "conduction": 0.76}, "amorphous Si₄O₅N₂": {"valence": -2.08, "conduction": 2.96}}, "G₀W₀ from HSE06, in the bulk crystal, on HSE06's scale, with no like correction to the defect's levels": {"known_error": "G₀W₀'s edges aren't shown to be better than the hybrids'. It has no vertex terms or vibrations, its gap of Si is 1.41 eV, or 26% over the 1.12 measured at room temperature, and a start from r²SCAN made seven crystals' gaps 6 to 15% narrower.", "Si": {"valence": -0.55, "conduction": 0.86}}}, "lowest held charges as the Fermi level rises through the gap of Si": {"HSE06": ["0"], "HISS": ["0"], "TASK": ["0"], "r²SCAN": ["0"]}, "charge_states": [{"charge": "0", "formation_energy_eV": {"HSE06": -4.04, "HISS": -4.39, "r²SCAN": -4.2}, "in_HSE06": {"net_spin_moment_mu_B": 0, "atoms": [{"atom": "O237", "bonds_angstrom": {"Si157": 1.631, "Si117": 1.65}, "bond_angles_degrees": [144.9], "iao_charge": -0.89}, {"atom": "Si100", "bonds_angstrom": {"O213": 1.649, "Si93": 2.342, "Si109": 2.383, "Si92": 2.4}, "bond_angles_degrees": [93.3, 98.6, 106.4, 111.6, 119.5, 129.4], "iao_charge": 0.52, "iao_charge_in_the_clean_stack": -0.09}, {"atom": "Si115", "bonds_angstrom": {"O213": 1.617, "O199": 1.654, "N136": 1.705, "Si106": 2.242}, "bond_angles_degrees": [97.5, 103.0, 105.8, 111.9, 118.7, 120.3], "iao_charge": 1.36, "iao_charge_in_the_clean_stack": 0.95}, {"atom": "Si117", "bonds_angstrom": {"O187": 1.626, "O237": 1.65, "Si103": 2.399, "Si108": 2.484}, "bond_angles_degrees": [101.0, 101.6, 103.9, 107.7, 114.8, 128.3], "iao_charge": 1.09, "iao_charge_in_the_clean_stack": 1.08}, {"atom": "O213", "bonds_angstrom": {"Si115": 1.617, "Si100": 1.649}, "bond_angles_degrees": [132.3], "iao_charge": -0.89, "iao_charge_in_the_clean_stack": -0.9}, {"atom": "Si157", "bonds_angstrom": {"O185": 1.611, "O202": 1.625, "O237": 1.631, "N134": 1.739}, "bond_angles_degrees": [103.4, 105.1, 109.7, 110.5, 112.8, 114.8], "iao_charge": 1.73, "iao_charge_in_the_clean_stack": 1.73}], "new_bonds_angstrom": {"Si100–O213": 1.65, "Si115–O213": 1.62, "Si117–O237": 1.65, "Si157–O237": 1.63}, "broken_bonds_angstrom": {"Si100–Si115": 2.99, "Si117–O213": 3.33, "Si157–O213": 3.96}, "largest_move_of_a_host_atom_angstrom": {"within 5 Å": 2.8, "beyond": 0.17}, "included_correction_for_periodic_images_eV": 0.0, "near_atoms_angstrom": {"O237": [0.0, 0.0, 0.0], "Si157": [0.66, 0.21, 1.48], "Si117": [-0.5, -1.11, -1.11], "O187": [-0.68, -2.43, -0.17], "O185": [0.43, -1.12, 2.36], "O202": [-0.09, 1.37, 2.34], "O199": [-2.04, 1.68, -0.66], "N134": [2.38, 0.39, 1.36], "O213": [0.12, 2.03, -1.99], "Si103": [1.21, -1.3, -2.79], "Si118": [3.18, -1.16, 0.78], "Si115": [-1.3, 2.75, -1.68], "H119": [3.11, 0.6, -1.55], "Si112": [3.12, -0.9, -1.56], "O188": [-2.97, 1.31, 1.65], "Si108": [-2.56, -1.09, -2.49], "O211": [-2.67, -1.35, 2.25], "Si100": [1.42, 2.49, -2.9], "Si93": [1.33, 0.58, -4.25], "N136": [-0.91, 4.32, -1.15], "Si109": [3.19, 3.3, -1.53], "Si106": [-2.87, 2.77, -3.28], "Si92": [1.23, 4.38, -4.37]}}, "change of HSE06's formation energy in a cell of twice the area, eV": -0.06, "higher_forms_without_the_electronic_search": {"r²SCAN": [{"eV_higher": 0.2, "net_spin_moment_mu_B": 0, "new_bonds_angstrom": {"Si100–O237": 1.64, "Si109–O237": 1.63}, "broken_bonds_angstrom": {"Si100–Si109": 3.08}}, {"eV_higher": 0.93, "net_spin_moment_mu_B": 0, "new_bonds_angstrom": {"Si100–O213": 1.66, "Si108–O199": 1.66, "Si115–Si182": 2.52, "Si115–O213": 1.64, "Si117–O199": 1.62, "Si117–O237": 1.63, "Si157–O237": 1.63}, "broken_bonds_angstrom": {"Si100–Si115": 3.01, "Si108–Si117": 3.11, "Si115–O199": 3.37, "Si117–O213": 3.18, "Si157–O213": 3.96, "Si182–O199": 3.02}}, {"eV_higher": 1.34, "net_spin_moment_mu_B": 0, "new_bonds_angstrom": {"Si100–O213": 1.65, "Si103–O187": 1.65, "Si115–O213": 1.62, "Si117–Si165": 2.47, "Si117–O237": 1.65, "Si157–O237": 1.63}, "broken_bonds_angstrom": {"Si100–Si115": 2.97, "Si103–Si117": 3.15, "Si117–O213": 3.91, "Si157–O213": 3.94, "Si165–O187": 3.25}}]}}], "charges_tried_and_not_held": {"HSE06": {"+1": "a hole lay in the stack's own filled states, wholly or in part"}, "r²SCAN": {"+1": "a hole lay in the stack's own filled states, wholly or in part"}}, "agreement_of_the_functionals": {"formation_energies_of_one_sign": "1 of 1"}, "run_times": ["r²SCAN relaxation in our DFT code, 10 runs (236 to 237 atoms): 60 to 382 s each on 16 vCPUs (AMD EPYC, AMD EPYC 9755, Intel Xeon, Intel Xeon 6975P-C, Intel Xeon Platinum 8375C).", "search of the defect's forms with the learned potential PET-MAD, 2 runs (237 atoms): 332 to 561 s each on 16 vCPUs (AMD EPYC, Intel Xeon).", "r²SCAN single point with a search for lower states in our DFT code, 2 runs (236 to 237 atoms): 93 to 194 s each on 16 vCPUs (AMD EPYC, Intel Xeon).", "r²SCAN rough single points on the proposed forms in our DFT code, 6 runs (237 atoms): 60 to 125 s each on 16 vCPUs (AMD EPYC, Intel Xeon).", "relaxations with a learned potential, and not DFT, 2 runs (237 atoms): 7 to 12 s each on one shared H100.", "HSE06 relaxation in our DFT code, 4 runs (236 to 237 atoms): 225 to 729 s each on 16 vCPUs (AMD EPYC, Intel Xeon).", "HSE06 single point with a search for lower states in our DFT code (236 atoms): 29 s on one H200.", "HSE06 single point with a search for lower states in our DFT code (237 atoms): 420 s on 32 vCPUs (AMD EPYC).", "HISS single point with a search for lower states in our DFT code (237 atoms): 1,111 s on 32 vCPUs (Intel Xeon).", "HISS single point with a search for lower states in our DFT code (236 atoms): 48 s on one H200.", "TASK single point with a search for lower states in our DFT code, 2 runs (236 to 237 atoms): 90 to 189 s each on 16 vCPUs (AMD EPYC, AMD EPYC 9755).", "HSE06 relaxation in our DFT code (472 atoms): 36 s on one H200.", "HSE06 relaxation in our DFT code (473 atoms): 1,189 s on 32 vCPUs (AMD EPYC 9755)."]}